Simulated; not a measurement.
{"series": "Permittivity and gap: perovskite KTaO₃, as a (hkl) film at −2% biaxial strain", "what_changes": "the film's plane", "about": "These values are gathered from the members' own records, and the series may have further members that aren't given here. A pair of members is compared in the methods that have both. The methods disagree on it if two put it in opposite orders, each by more than any stated margin, and it's otherwise too close to tell if one is within that margin. Signs are counted likewise. A percentage is null where the mean size is within the margin. Agreement between methods doesn't show that they're right.", "quantities": [{"quantity": "1000 over the static permittivity normal to the film", "methods_and_checks": ["DFT in VASP at 0 K, in small ordered cells, from structures that the learned potential PET-MAD proposed. Each functional has its own relaxations. A ferroelectric cell's permittivity is that of one frozen domain. So a dopant or strain that makes it more polar can lower it here, and yet raise it at room temperature, by bringing the Curie point nearer. No such permittivity has a check against measurements. Of the checks against measurements that bear on such cells, r²SCAN+rVV10 passed 2 and missed 3, as the members' records say. "], "members": [{"note": "Its own record lists a doubt."}, {"note": "By formal charges, its ions' shifts give a polarisation in µC/cm² of 0 in r²SCAN+rVV10, 3.1 in PBEsol and 0 in the LDA. Its own record lists a doubt.", "PBEsol": 0.7, "LDA": 0.9}]}, {"quantity": "1000 over the mean static permittivity", "methods_and_checks": ["DFT in VASP at 0 K, in small ordered cells, from structures that the learned potential PET-MAD proposed. Each functional has its own relaxations. A ferroelectric cell's permittivity is that of one frozen domain. So a dopant or strain that makes it more polar can lower it here, and yet raise it at room temperature, by bringing the Curie point nearer. No such permittivity has a check against measurements. Of the checks against measurements that bear on such cells, r²SCAN+rVV10 passed 2 and missed 3, as the members' records say. "], "members": [{"note": "Its own record lists a doubt."}, {"note": "By formal charges, its ions' shifts give a polarisation in µC/cm² of 0 in r²SCAN+rVV10, 3.1 in PBEsol and 0 in the LDA. Its own record lists a doubt."}]}, {"quantity": "the permittivity between fields of ±1 MV/cm normal to the film", "methods_and_checks": ["DFT in VASP at 0 K, in small ordered cells, from structures that the learned potential PET-MAD proposed. Each functional has its own relaxations. Of the checks against measurements that bear on such cells, r²SCAN+rVV10 passed none and missed 1, as the members' records say."], "members": [{"note": "Its own record lists a doubt."}, {"note": "The field switches it in PBEsol. Its own record lists a doubt."}]}, {"quantity": "the gap, in eV", "methods_and_checks": ["DFT in VASP at 0 K, in small ordered cells, from structures that the learned potential PET-MAD proposed. Each functional has its own relaxations, but for the hybrids and any G₀W₀, which are on the r²SCAN+rVV10 structures. Of the checks against measurements that bear on such cells, HSE06 passed 1 and missed none, as the members' records say."], "members": [{"note": "Its own record lists a doubt.", "r²SCAN+rVV10": 2.77, "PBEsol": 2.25, "LDA": 2.23, "HSE06": 3.75, "dielectric-dependent hybrid": 4.02}, {"note": "Its own record lists a doubt.", "r²SCAN+rVV10": 2.61, "PBEsol": 2.11, "LDA": 2.08, "HSE06": 3.57, "dielectric-dependent hybrid": 3.76, "G₀W₀": 3.81}, {"r²SCAN+rVV10": 2.62, "PBEsol": 2.11, "LDA": 2.08, "HSE06": 3.58, "dielectric-dependent hybrid": 3.78}]}]}